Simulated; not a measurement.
{"material": "amorphous Si₈₁Al₁₂B₇ oxide", "family": "silicate glasses and oxynitrides", "design": {"base": "Si", "second": "Al", "second_percent": 12, "third": "B", "third_percent": 7, "fourth": null, "fourth_percent": 0, "nitrogen": 0}, "nominal_atomic_percent": {"Al": 4.13, "B": 2.41, "O": 65.58, "Si": 27.88}, "method": "The learned potential PET-MAD-S 1.6 cooled 6 melts of about 99 atoms (starting temperature 4300 to 4500 K) at 120 K/ps, with its pressure corrected to DFT's, to 45% of their starting temperature, and then to 300 K in a few ps. r²SCAN+rVV10 then relaxed each glass's atoms and volume at 0 K. Springs kept the hot anions from pairing. So fast a quench leaves more disorder than a real glass has, and the composition may really crystallise or unmix. VASP then calculated the cells in r²SCAN+rVV10 at one k-point, without spin. A cell counts as relaxed if no force is over 0.15 eV/Å. A learned potential proposes how the ions follow a strain or a field, and directions in which it slides are pinned. That can leave one cell's modulus a fifth too high. The moduli are Voigt's averages, an upper bound. Neighbours are counted within 1.32 times the cation's usual distance to its three nearest anions, and their means are over the cations. The mean bond length averages each kind of bond's median. The formation energy is from the elements' crystals and molecules, whose runs had their own cutoff and k-meshes, with no correction. The electrons' responses are plain r²SCAN's. The spectrum is of independent electrons on a finer mesh, with the empty bands raised by HSE06's shift. Tauc's line is fitted where α is 30,000 to 200,000 per cm, and no gap is given where it ends well below the cells' lowest transitions. The index is at 633 nm, from ε∞ in a finite field, with that spectrum's dispersion.", "check_against_measurements": {"summary": "Against measurements on dense films and bulk glasses of oxides and oxynitrides, this method's mean error, and its root-mean-square error in a change, were: density 1% low and 5% (45 cases); Young's modulus 18% low and 21% (29 cases); index 1% high and 3% (34 cases); dielectric constant κ 3% low and 37% (76 cases); Tauc gap 13% low and 23% (31 cases, and 1 with no value). Over amorphous materials of all sorts, they were 1% high and 2% for 50 bond lengths, and 1% high and 13% for 53 coordination numbers. No formation energy or thermal conductivity was compared.", "properties": {"density": {"bar": "met", "least_change_taken_as_resolved": "12%"}, "Young's modulus": {"bar": "missed, with an error in a change of 21% (23% among films), against a bar of 11% and 64% for predicting no change", "least_change_taken_as_resolved": "26%"}, "refractive index": {"bar": "missed, with an error in a change of 4.1% among films, against a bar of 3.5% and 19% for predicting no change", "least_change_taken_as_resolved": "7%"}, "dielectric constant κ": {"bar": "missed, with an error in a change of 37% (45% among films), against a bar of 15% and 90% for predicting no change", "least_change_taken_as_resolved": "57%"}, "Tauc gap": {"bar": "missed, with an error in a change of 23%, against a bar of 9% and 39% for predicting no change", "least_change_taken_as_resolved": "26%"}, "mean bond length": {"bar": "missed, with an error in a change of 2.7% among films, against a bar of 2% and 22% for predicting no change", "least_change_taken_as_resolved": "4%"}, "mean coordination number": {"bar": "missed, with an error in a change of 13% (15% among films), against a bar of 10% and 69% for predicting no change", "least_change_taken_as_resolved": "17%"}}}, "density_g_per_cm3": {"mean": 2.195, "standard_error": 0.04, "cells": 6}, "youngs_modulus_gpa": {"mean": 61.727, "standard_error": 2.546, "cells": 6}, "refractive_index": {"mean": 1.455, "standard_error": 0.004, "cells": 4}, "static_dielectric_constant": {"mean": 3.786, "standard_error": 0.033, "cells": 4}, "tauc_gap_ev": {"mean": 7.408, "standard_error": 0.028, "cells": 4}, "mean_coordination": {"mean": 3.932, "standard_error": 0.012, "cells": 6}, "mean_bond_length_angstrom": {"mean": 1.617, "standard_error": 0.001, "cells": 6}, "formation_energy_ev_per_atom": {"mean": -2.952, "standard_error": 0.006, "cells": 6}, "reuss_lower_bound_on_youngs_modulus_gpa": 52.702, "neighbours": {"Al": {"O": {"number": 3.958, "median_distance_angstrom": 1.724}}, "B": {"O": {"number": 3.0, "median_distance_angstrom": 1.367}}, "O": {"Al": {"number": 0.243, "median_distance_angstrom": 1.724}, "B": {"number": 0.107, "median_distance_angstrom": 1.367}, "Si": {"number": 1.711, "median_distance_angstrom": 1.618}}, "Si": {"O": {"number": 4.006, "median_distance_angstrom": 1.618}}}, "spectrum": {"note": "Near and below the gap it includes the defect states that so fast a quench leaves.", "photon_energy_ev": [6.4, 6.9, 7.4, 7.9, 8.4, 8.9, 9.4, 9.9, 10.4], "epsilon_2": [0.0, 0.004, 0.023, 0.067, 0.158, 0.306, 0.535, 0.791, 1.072]}, "notes_on_the_results": {"remarks": ["HSE06's highest filled and lowest empty levels at Γ, which may be a defect's, lie 6.78, 6.21, 6.80, 6.45 eV apart in the cells. It puts the six levels on each side of the gap 1.13 eV further apart, on average, than r²SCAN does.", "Tauc's line is fitted to the cells' mean r²SCAN spectrum of independent electrons, raised by that much, where α is 30,000 to 200,000 cm⁻¹. α first reaches 10,000 cm⁻¹ at 7.65 eV and 100,000 cm⁻¹ at 9.10 eV.", "The cells' own indices are 1.456, 1.454, 1.465, 1.446, and those cells' mean density is 2.146 g/cm³."]}, "run_times": ["melt and quench on the learned potential PET-MAD-S 1.6 (with VASP's single points, to correct its pressure), 6 runs (99 to 101 atoms): 3,811 to 6,598 s each on 4 vCPUs (AMD EPYC, Intel Xeon).", "r²SCAN+rVV10 relaxation in VASP, 6 runs (99 to 101 atoms): 243 to 999 s each on 16 vCPUs (AMD EPYC, Intel Xeon).", "r²SCAN response to a field in VASP, 4 runs (99 to 101 atoms): 670 to 1,862 s each on 16 vCPUs (AMD EPYC, Intel Xeon).", "r²SCAN response to a field in VASP (again, by damped steps, as the Born charges had missed their sum rule), 4 runs (99 to 101 atoms): 1,268 to 2,323 s each on 16 vCPUs (AMD EPYC, Intel Xeon).", "r²SCAN+rVV10 force constants in VASP, 4 runs (99 to 101 atoms): 435 to 704 s each on 16 vCPUs (AMD EPYC, Intel Xeon).", "r²SCAN+rVV10 elastic constants in VASP, 6 runs (99 to 101 atoms): 517 to 1,344 s each on 16 vCPUs (AMD EPYC, Intel Xeon).", "HSE06 levels in VASP, 4 runs (99 to 101 atoms): 112 to 193 s each on 16 vCPUs (AMD EPYC, Intel Xeon).", "r²SCAN optical spectrum in VASP, 4 runs (99 to 101 atoms): 332 to 745 s each on 16 vCPUs (AMD EPYC, Intel Xeon)."]}